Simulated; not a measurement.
{"formula": "Cr2FeB2", "space_group": "Cmmm", "property": "magnetocrystalline anisotropy and orbital moments", "method": {"name": "r²SCAN with spin–orbit coupling, in the projected form, by second variation, summed by tetrahedra", "program": "dft", "known_error": "On 20 ferromagnetic metals in our tests, given their measured structures and orders, it had the measured easy direction for 16 and the anisotropy constant within a factor of two for 10, but another order can reverse its sign. r²SCAN has no unique form for spins that can tilt. On 60 random magnets with small cells, in the DFT code but with smearing, older PAW data and coarser k-meshes, the spin–orbit part in its multicollinear form, which we trust less, differed from the projected form's by a median of 21%, and had the other sign for 6. In the projected form, second variation came within 10% of self-consistent runs for 56 of the 58 of those that had both."}, "notes": ["The anisotropy is for 0 K, and includes the dipolar energy. We haven't tested the orbital moments against measurements.", "The remaining notes are on the crystal's structure and ground state.", "r²SCAN puts the magnetic metals Cr, Fe and Co too low in energy beside many of their compounds, so one that has been made can seem unstable, most of all where that element is among its competing phases.", "r²SCAN can give a metal moments that are too large, or that the real one lacks, and can choose the wrong order."], "caution": "The crystal's structure or ground state is in some doubt; see the notes after the results.", "values": {"anisotropy_constant_MJ_per_m3": 0.25, "anisotropy_energy_meV_per_magnetic_atom": 0.07, "easy_axis": "[1 −0.04 0]", "hard_axis": "[0.61 1 0]", "direction_is_clear_of_the_k_point_error": true, "orbital_moments_μB": {"spins along [1 −0.04 0]": {"Fe": 0.046}, "spins along c": {"Fe": 0.043}}}, "structure": {"cell": {"a": 2.887, "b": 10.734, "c": 2.904}, "sites": [["Cr", "4i", 0, 0.1434, 0], ["Fe", "2c", 0.5, 0, 0.5], ["B", "4j", 0, 0.2962, 0.5]], "relaxed_in": "r²SCAN", "starting_structure": "a calculated one from the Open Quantum Materials Database"}, "ground_state": {"method": "r²SCAN", "program": "dft", "energy_above_hull_meV_per_atom": 62, "magnetic_order": "antiferromagnetic"}, "notes_on_the_results": {"notes": ["In the calculated order, spins are opposed in all of the Fe–Fe pairs at 2.89 Å and in all at 2.90 Å. The real crystal's pattern can be another.", "Spin–orbit coupling is added to the collinear state by second variation. In r²SCAN the spin moments within atomic spheres are Fe ±2.66 μB.", "The easiest direction is [1 −0.04 0]. Spins along c cost 0.070 meV per magnetic atom more, and along [0.61 1 0], the hardest, 0.107. The barrier between the first two is K = 0.249 MJ/m³, to within about 0.009 from the k-points and how they are summed. The order has less symmetry than the crystal, and this is for the domain whose spins are reversed by the shortest step along [1 −1 0] and kept by that along [110].", "In meV per magnetic atom, the energy along c less that along [1 −0.04 0] is made of +0.065 from spin–orbit coupling in second variation with smearing, +0.005 from removing the smearing and +0.000 from the dipolar fields between the atoms (without a sample's shape). Half the change in each element's spin–orbit energy is Cr +0.000, Fe +0.062, B +0.000. That splits what two elements cause together equally between them, and would add up to the first part if second order were exact.", "Orbital moments are means over a site's atoms, projected on orthogonalised (Löwdin) atomic orbitals, in second variation, and positive where parallel to the atom's spin.", "The dipolar part is summed over the spin density of the run without spin–orbit coupling. It leaves out each atom's field on itself, taking an atom to be all the points that lie nearest to it.", "In its projected form, r²SCAN sees the spin density only along the direction that is being tested, so a tilt of the spins away from that direction has no exchange field.", "The finest k-mesh has 3,888 points. The directions' energies are summed on it by tetrahedra, which have no smearing but converge more slowly with the k-mesh. The density, the spin and orbital moments and the elements' shares have a Gaussian smearing of 0.1 eV. The PAW data and the cutoff, of 561 eV, are the defaults of the DFT code.", "The remaining notes are on the crystal's structure and ground state.", "Another structure of this formula, one built by analogy with a form of Mo₂FeB₂, in space group P4/mbm, lies 36 meV per atom below the crystal."]}, "run_times": {"this_property": ["r²SCAN single point (10 atoms, 486 k-points, spin-polarised): 44 s on 4 vCPUs (Intel Xeon).", "NumPy and SciPy, dipolar sum over the spin density: 5 s on 4 vCPUs (Intel Xeon).", "r²SCAN single point with force-theorem magnetic anisotropy, continued from the converged state (10 atoms, 486 k-points, 3,888-point k-mesh for the non-self-consistent bands, spin-polarised): 6.9 min on 4 vCPUs (Intel Xeon).", "Together these used 31 vCPU-minutes."]}}